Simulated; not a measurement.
{"formula": "SrY2Mg9", "space_group": "R-3m", "property": "relaxed structure and formation energy", "method": {"name": "r²SCAN", "program": "dft", "known_error": "On alloys and other crystals with few anions or none in our tests, it missed measured formation enthalpies by 0.05 eV per atom and volumes by 1.5% on average. Its competing phases and elements may have used any of our builds. Put on one zero, their energies agreed within 0.13 meV per atom in nine of ten, but about one magnetic run in fifty ended in another state."}, "notes": ["A learned potential took the relaxation's first steps, and DFT finished it. No distortion of lower symmetry was looked for, except any that an order of spins or orbitals brings, so the crystal may be unstable against one.", "The hull is built from a list of measured and predicted phases of these elements, in the same method. Most of those were relaxed by a learned potential and then loosely by DFT, which in a few left the potential's cell as it was.", "In our tests the cohesive energies of 22 transition metals missed by 0.4 eV per atom on average, and a compound carries its elements' errors in proportion.", "The states at the Fermi level are averaged over about 0.1 eV.", "A label such as Mg1 counts that element's sites, in the structure's order.", "The formation energy is relative to fcc Sr (ferromagnetic in r²SCAN, unlike the real metal; the moments lower that metal by about 8 meV per Sr atom), hcp Y (ferromagnetic in r²SCAN, unlike the real metal; the moments lower that metal by about 40 meV per Y atom) and hcp Mg.", "Our list of phases has no other structure of this formula, so none was compared."], "caution": "Some of these results are doubtful; see the notes after them.", "structure": {"cell": {"a": 6.14, "c": 29.625}, "sites": [["Sr", "3a", 0, 0, 0], ["Y", "6c", 0, 0, 0.1469], ["Mg", "3b", 0, 0, 0.5], ["Mg", "6c", 0, 0, 0.3344], ["Mg", "18h", 0.164, 0.836, 0.2478]], "relaxed_in": "r²SCAN", "before_relaxation": {"source": "a calculated one from the Alexandria database", "space_group": "R-3m", "cell": {"a": 6.149, "c": 29.655}, "sites": [["Sr", "3a", 0, 0, 0], ["Y", "6c", 0, 0, 0.1473], ["Mg", "3b", 0, 0, 0.5], ["Mg", "6c", 0, 0, 0.3344], ["Mg", "18h", 0.1639, 0.8361, 0.2474]]}}, "values": {"formation_energy_eV_per_atom": -0.083, "energy_above_hull_meV_per_atom": 14, "cohesive_energy_eV_per_atom": 2.2, "band_gap_eV": 0.0, "states_at_fermi_level_per_eV_per_atom": 0.74, "unenhanced_sommerfeld_coefficient_mJ_per_K2_per_mol_of_atoms": 1.74, "density_g_per_cm3": 2.49, "volume_Å3_per_atom": 26.87, "magnetic_order": "antiferromagnetic", "kind_of_order_is_decided_in_this_method": true, "net_moment_μB_per_formula_unit": 0.0, "dimensions_of_bonding": 3, "is_polar": false, "nearest_neighbours_Å": {"Mg–Mg": 3.0, "Y–Mg": 3.46, "Sr–Mg": 3.55}, "neighbours": {"Sr": "18 Mg (6 at 3.55 and 12 at 3.98 Å) and 2 Y at 4.35 Å", "Y": "12 Mg (3 at 3.46, 6 at 3.57 and 3 at 3.59 Å), 3 Y at 3.73 Å and 1 Sr at 4.35 Å", "Mg1": "6 Mg at 3.00 Å and 6 Y at 3.59 Å [icosahedron]", "Mg2": "9 Mg (3 at 3.08, 3 at 3.10 and 3 at 3.55 Å) and 3 Sr at 3.55 Å", "Mg3": "7 Mg at 3.00 to 3.12 Å, 3 Y (1 at 3.46 and 2 at 3.57 Å) and 2 Sr at 3.98 Å [icosahedron]"}, "lowest_mixture_of_other_formulas": [{"formula": "Y2Mg7", "space_group": "Cmcm", "share_of_atoms": 0.75, "formation_energy_eV_per_atom": -0.092, "structure_is_by_analogy": true}, {"formula": "SrMg2", "space_group": "P6_3/mmc", "share_of_atoms": 0.25, "formation_energy_eV_per_atom": -0.111, "structure_is_from": "the Materials Project"}], "energy_above_that_mixture_meV_per_atom": 14}, "notes_on_the_results": {"notes": ["The relaxed crystal is itself among the listed phases, one from Alexandria.", "Only some starts reach its moments, and DFT often gives such a metal moments that the real one lacks, so this one's may not be real."]}, "run_times": {"relaxation_and_ground_state": ["The learned potential PET-MAD, first guess at the structure, which DFT may not use (12 atoms): 12 s on 4 vCPUs (AMD EPYC).", "r²SCAN single point, 7 runs (12 atoms): from 8 s (108 k-points, light settings) to 24 s (108 k-points, spin-polarised, light settings) on 4 vCPUs (AMD EPYC), summing to 1.9 min.", "r²SCAN single point, 7 runs (24 atoms, spin-polarised): from 8 s (64 k-points, light settings) to 35 s (128 k-points) on 16 vCPUs (AMD EPYC), summing to 2.1 min.", "r²SCAN relaxation, 2 runs (12 atoms, 108 k-points, spin-polarised, 4 steps): 19 to 24 s each on 16 vCPUs (AMD EPYC).", "r²SCAN single point with band energies (24 atoms, 128 k-points, bands at 59 k-points, spin-polarised): 62 s on 16 vCPUs (AMD EPYC).", "Together these used 70 vCPU-minutes."]}}